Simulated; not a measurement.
{"formula": "Hf3TiZn8", "space_group": "P3m1", "property": "altermagnetism and spin splitting", "method": {"name": "r²SCAN", "program": "dft", "known_error": "Its classing of a given order agreed with a second analysis for all 137 antiferromagnets in our tests, so it is as sure as the calculated order and structure."}, "notes": ["The values leave out spin–orbit coupling.", "The remaining notes are on the crystal's structure and ground state.", "r²SCAN can give a metal moments that are too large, or that the real one lacks, and can choose the wrong order."], "caution": "The crystal's structure or ground state is in some doubt; see the notes after the results.", "values": {"is_altermagnet": false, "largest_spin_moment_within_a_sphere_μB": 1.42}, "structure": {"cell": {"a": 5.14, "c": 8.283}, "sites": [["Hf", "1a", 0, 0, 0], ["Hf", "1a", 0, 0, 0.3715], ["Hf", "1b", "1/3", "2/3", 0.5115], ["Ti", "1b", "1/3", "2/3", 0.8737], ["Zn", "1c", "2/3", "1/3", 0.4402], ["Zn", "1c", "2/3", "1/3", 0.9384], ["Zn", "3d", 0.4949, 0.5051, 0.1879], ["Zn", "3d", 0.8381, 0.1619, 0.6899]], "relaxed_in": "r²SCAN", "starting_structure": "a calculated one from the Alexandria database"}, "ground_state": {"method": "r²SCAN", "program": "dft", "energy_above_hull_meV_per_atom": 0, "magnetic_order": "antiferromagnetic", "kind_of_order_is_decided_in_this_method": false}, "notes_on_the_results": {"notes": ["In the calculated order, spins are parallel out to 5.14 Å, and opposed in all of the Ti–Ti pairs at 8.28 Å and in none at 8.90 Å. The real crystal's pattern can be another.", "It isn't an altermagnet, since a translation takes one spin's atoms to the other's, which makes the two spins' bands the same at every k-point. None of the orders that were searched is one.", "The remaining notes are on the crystal's structure and ground state.", "The magnetic order is undecided, since the lowest states are too close to rank with confidence."]}}